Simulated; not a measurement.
{"material": "amorphous Ga₀.₆La₀.₄O₁.₅ on GaN", "family": "amorphous insulators on GaN and silicon carbide", "design": {"channel": "GaN", "host": "Ga", "guest": "La", "share": 0.4, "nitrogen": 0}, "what": "one cell of amorphous Ga₀.₆La₀.₄O₁.₅", "formula": "Ga25La17O63", "method": "Quenched from the melt with the learned potential PET-MAD, which also gave the vibrations, and relaxed with its cell in r²SCAN (our DFT code). The gap with vibrations is from one snapshot, so its difference from the gap at rest is noisy. A gap is at Γ. It passes over one filled level for every 20 anions, and up to as many empty ones that are spread over fewer than ten atoms. The optical permittivity is from r²SCAN in VASP.", "check_against_measurements": {"summary": "Barriers for holes were compared with 18 photoemission values from three groups, mostly of simple oxides on GaN. A change of insulator within one group's values was 0.63 eV off, against 1.03 eV for predicting no change, but among the metal oxides alone it was hardly better than predicting no change. Barriers for electrons failed the same check (1.6 eV off, no better than no change), and oxynitrides, the interface's own dipole and the other properties are unchecked.", "properties": {"barrier for holes": {"bar": "missed, with an error in a change of 0.63 eV, where 0.5 was allowed and predicting no change gives 1.03", "least_change_taken_as_resolved": "0.65 eV"}}, "failed": {"barrier for electrons": "an error in a change of 1.63 eV, against a bar of 0.50 and 1.60 for predicting no change"}}, "known_limit": "Against 12 measured cases on GaN and SiC, ten of this method's conduction edges were within about 0.8 eV, as often high as low. MgO's was about 3 eV too low, and that of an oxide of Al and Ti 1.5 eV too high. So a change in the barrier for electrons between insulators was no better than predicting none.", "caveats": ["By our own rule, a cell is partly crystallised if its cations' strongest Bragg peak is over half a perfect crystal's. Glassy ones have 0.15 to 0.4 of it, and some lie between.", "The hybrid's gaps of these glasses can miss those of real films by about 2 eV either way. Silica's is 9.9 eV against a measured 8.9 (Afanas'ev and Stesmans, 2000), and MgO's barriers on GaN are 2.3 eV for holes and 0.1 for electrons, against a measured 1.2 and 2.8 (Supardan and colleagues, 2019)."], "quench_ps": 14.7, "partly_crystallised": false, "density_g_cm3": 5.384, "optical_permittivity_zz": 3.596, "gap_ev": {"r2scan": 3.502, "hse06": 4.546, "dielectric_dependent_pbe0": 5.542, "dielectric_dependent_pbe0_with_vibrations": 5.386}, "cations": {"Ga": {"anions_around": 4.28, "median_bond_angstrom": 1.873}, "La": {"anions_around": 6.824, "median_bond_angstrom": 2.493}}, "largest_force_left_ev_angstrom": 0.053, "structure_from_learned_potential": {"lattice_angstrom": [[11.676, 0.0, 0.0], [0.0, 11.676, 0.0], [0.0, 0.0, 11.676]], "sites_fractional": [["O", 0.8145, 0.2558, 0.4847], ["Ga", 0.9179, 0.8706, 0.0918], ["Ga", 0.5558, 0.9624, 0.892], ["La", 0.372, 0.5341, 0.4276], ["Ga", 0.3829, 0.0036, 0.6933], ["O", 0.836, 0.5021, 0.0058], ["O", 0.7242, 0.264, 0.7131], ["Ga", 0.2516, 0.4554, 0.0258], ["O", 0.1788, 0.7736, 0.1418], ["O", 0.7343, 0.5141, 0.6621], ["Ga", 0.8975, 0.7845, 0.3144], ["O", 0.5638, 0.5641, 0.8465], ["O", 0.0052, 0.7304, 0.4136], ["Ga", 0.1395, 0.2572, 0.1404], ["O", 0.5072, 0.7715, 0.4242], ["O", 0.7773, 0.2251, 0.0098], ["O", 0.9593, 0.1017, 0.6249], ["O", 0.9572, 0.5022, 0.2478], ["O", 0.3318, 0.3843, 0.5654], ["Ga", 0.791, 0.8652, 0.8938], ["O", 0.6192, 0.697, 0.1901], ["O", 0.7571, 0.3899, 0.2919], ["Ga", 0.1064, 0.0402, 0.9898], ["O", 0.0576, 0.0052, 0.4103], ["O", 0.4943, 0.2866, 0.1197], ["O", 0.4122, 0.0943, 0.2096], ["O", 0.6138, 0.174, 0.323], ["La", 0.924, 0.2954, 0.6602], ["O", 0.3125, 0.3662, 0.9152], ["O", 0.7908, 0.9452, 0.0333], ["O", 0.5564, 0.0254, 0.0358], ["Ga", 0.6269, 0.7788, 0.3221], ["La", 0.3653, 0.476, 0.7555], ["La", 0.8483, 0.0543, 0.4662], ["O", 0.2997, 0.7219, 0.5752], ["O", 0.0671, 0.7643, 0.6597], ["O", 0.956, 0.4861, 0.5451], ["O", 0.6333, 0.8217, 0.8973], ["La", 0.8794, 0.6616, 0.5678], ["O", 0.6806, 0.9757, 0.5259], ["Ga", 0.9224, 0.2251, 0.9577], ["La", 0.775, 0.5587, 0.1881], ["O", 0.6049, 0.4963, 0.076], ["O", 0.9896, 0.0997, 0.8972], ["O", 0.9442, 0.3507, 0.8585], ["O", 0.5853, 0.3511, 0.4949], ["La", 0.0185, 0.9577, 0.7447], ["Ga", 0.476, 0.4407, 0.1479], ["O", 0.2174, 0.3882, 0.1643], ["La", 0.7278, 0.0965, 0.1522], ["Ga", 0.6734, 0.9044, 0.6662], ["Ga", 0.1962, 0.6761, 0.6894], ["O", 0.5559, 0.2273, 0.8897], ["O", 0.4547, 0.4033, 0.2998], ["Ga", 0.5896, 0.1782, 0.7466], ["La", 0.3958, 0.1767, 0.9878], ["O", 0.4853, 0.8917, 0.636], ["Ga", 0.9785, 0.446, 0.9871], ["O", 0.2521, 0.005, 0.6066], ["O", 0.4896, 0.5999, 0.6161], ["Ga", 0.0074, 0.0507, 0.2634], ["La", 0.174, 0.8357, 0.4653], ["O", 0.032, 0.9836, 0.1191], ["O", 0.2726, 0.6669, 0.8265], ["O", 0.279, 0.6886, 0.3329], ["La", 0.1969, 0.1503, 0.4624], ["Ga", 0.4587, 0.7494, 0.5728], ["O", 0.3103, 0.9243, 0.3483], ["O", 0.1592, 0.9332, 0.8917], ["Ga", 0.6893, 0.2948, 0.3906], ["O", 0.8809, 0.152, 0.2787], ["O", 0.9229, 0.7313, 0.167], ["Ga", 0.3025, 0.8107, 0.2344], ["Ga", 0.4665, 0.2338, 0.2748], ["La", 0.1213, 0.5944, 0.2366], ["Ga", 0.1161, 0.4534, 0.5392], ["Ga", 0.4475, 0.2796, 0.5558], ["Ga", 0.6193, 0.6182, 0.7112], ["O", 0.4731, 0.1357, 0.6367], ["O", 0.6021, 0.9329, 0.2714], ["O", 0.3977, 0.1947, 0.4225], ["La", 0.1406, 0.7459, 0.9559], ["Ga", 0.4857, 0.9643, 0.1636], ["O", 0.4081, 0.0046, 0.8476], ["O", 0.1085, 0.185, 0.2758], ["La", 0.6798, 0.3849, 0.9241], ["O", 0.8242, 0.8934, 0.7411], ["O", 0.5157, 0.3489, 0.7017], ["O", 0.1731, 0.5208, 0.6686], ["O", 0.0016, 0.3064, 0.0749], ["Ga", 0.6543, 0.3841, 0.633], ["O", 0.6395, 0.025, 0.7727], ["O", 0.177, 0.4915, 0.4021], ["O", 0.083, 0.2963, 0.5266], ["O", 0.1985, 0.1536, 0.0393], ["La", 0.5226, 0.6805, 0.0183], ["O", 0.6811, 0.7452, 0.6449], ["O", 0.9405, 0.8142, 0.9355], ["La", 0.4956, 0.0023, 0.4342], ["La", 0.9516, 0.339, 0.3412], ["O", 0.4131, 0.8325, 0.1238], ["O", 0.3711, 0.5468, 0.0829], ["O", 0.767, 0.7253, 0.3841], ["O", 0.8756, 0.9344, 0.2742], ["O", 0.1099, 0.5344, 0.0035]]}, "structure_after_r2scan": {"lattice_angstrom": [[11.679, 0.133, -0.469], [0.133, 11.514, -0.093], [-0.469, -0.093, 11.747]], "sites_fractional": [["O", 0.7936, 0.2818, 0.5061], ["Ga", 0.9479, 0.8582, 0.0972], ["Ga", 0.5632, 0.9524, 0.8879], ["La", 0.3686, 0.5183, 0.4195], ["Ga", 0.3986, 0.0045, 0.676], ["O", 0.8295, 0.5228, 0.9986], ["O", 0.738, 0.2455, 0.7261], ["Ga", 0.2431, 0.446, 0.0106], ["O", 0.1551, 0.7782, 0.1355], ["O", 0.7396, 0.5004, 0.6599], ["Ga", 0.8843, 0.8061, 0.3332], ["O", 0.565, 0.5477, 0.8348], ["O", 0.9726, 0.7897, 0.4692], ["Ga", 0.1396, 0.2719, 0.1536], ["O", 0.5056, 0.7588, 0.4112], ["O", 0.7724, 0.2166, 0.02], ["O", 0.9566, 0.0987, 0.6438], ["O", 0.9539, 0.4983, 0.2365], ["O", 0.3279, 0.3567, 0.5641], ["Ga", 0.7958, 0.8404, 0.9025], ["O", 0.6025, 0.693, 0.1718], ["O", 0.7512, 0.4221, 0.3084], ["Ga", 0.1059, 0.046, 0.0179], ["O", 0.0608, 0.0355, 0.4229], ["O", 0.4617, 0.2759, 0.1091], ["O", 0.4151, 0.0744, 0.2143], ["O", 0.6196, 0.1813, 0.3095], ["La", 0.9357, 0.2928, 0.6799], ["O", 0.2862, 0.3497, 0.8972], ["O", 0.8027, 0.9219, 0.0414], ["O", 0.5516, 0.0128, 0.0319], ["Ga", 0.6152, 0.7655, 0.3099], ["La", 0.3773, 0.4496, 0.754], ["La", 0.8424, 0.0663, 0.4751], ["O", 0.3156, 0.7476, 0.5737], ["O", 0.1204, 0.7897, 0.7158], ["O", 0.9585, 0.5118, 0.5468], ["O", 0.6359, 0.8065, 0.896], ["La", 0.8476, 0.6697, 0.5675], ["O", 0.6953, 0.9605, 0.5262], ["Ga", 0.9133, 0.2243, 0.9707], ["La", 0.7694, 0.5685, 0.1794], ["O", 0.6025, 0.4787, 0.0654], ["O", 0.9876, 0.1008, 0.9133], ["O", 0.9187, 0.3509, 0.8684], ["O", 0.5775, 0.3602, 0.4843], ["La", 0.0075, 0.9502, 0.7683], ["Ga", 0.4758, 0.4339, 0.1347], ["O", 0.22, 0.404, 0.159], ["La", 0.7307, 0.0783, 0.1565], ["Ga", 0.6705, 0.8974, 0.6644], ["Ga", 0.2454, 0.6935, 0.6963], ["O", 0.5381, 0.2284, 0.8799], ["O", 0.465, 0.4046, 0.2867], ["Ga", 0.5979, 0.1742, 0.7495], ["La", 0.3802, 0.1632, 0.9666], ["O", 0.4979, 0.8955, 0.6177], ["Ga", 0.9689, 0.4558, 0.9875], ["O", 0.2652, 0.0215, 0.5882], ["O", 0.4774, 0.582, 0.6009], ["Ga", 0.0016, 0.0768, 0.2789], ["La", 0.1695, 0.8648, 0.4791], ["O", 0.0256, 0.9986, 0.1404], ["O", 0.3264, 0.6651, 0.8362], ["O", 0.2843, 0.6679, 0.3112], ["La", 0.2083, 0.1862, 0.4729], ["Ga", 0.4786, 0.7425, 0.5624], ["O", 0.3003, 0.912, 0.3473], ["O", 0.1656, 0.9442, 0.92], ["Ga", 0.6761, 0.3146, 0.3768], ["O", 0.8733, 0.1759, 0.2923], ["O", 0.9321, 0.7409, 0.1995], ["Ga", 0.2908, 0.8036, 0.2295], ["Ga", 0.4624, 0.2257, 0.2617], ["La", 0.116, 0.5899, 0.2203], ["Ga", 0.1149, 0.4741, 0.5468], ["Ga", 0.4618, 0.2748, 0.5474], ["Ga", 0.6126, 0.5882, 0.6977], ["O", 0.4886, 0.1302, 0.6248], ["O", 0.5973, 0.9216, 0.2653], ["O", 0.403, 0.196, 0.4075], ["La", 0.173, 0.7477, 0.9439], ["Ga", 0.4795, 0.9474, 0.1489], ["O", 0.4143, 0.9924, 0.8301], ["O", 0.1029, 0.2128, 0.2881], ["La", 0.6851, 0.3811, 0.9129], ["O", 0.8196, 0.8545, 0.7463], ["O", 0.541, 0.3437, 0.6891], ["O", 0.2047, 0.5405, 0.6623], ["O", 0.0015, 0.3173, 0.0752], ["Ga", 0.6821, 0.3565, 0.6148], ["O", 0.6487, 0.0166, 0.7797], ["O", 0.1628, 0.4865, 0.403], ["O", 0.0815, 0.3138, 0.5535], ["O", 0.2022, 0.161, 0.0631], ["La", 0.5069, 0.6696, 0.9913], ["O", 0.6484, 0.7303, 0.6355], ["O", 0.9581, 0.8037, 0.9443], ["La", 0.487, 0.9941, 0.4163], ["La", 0.944, 0.3618, 0.3618], ["O", 0.3875, 0.8243, 0.1104], ["O", 0.3696, 0.5362, 0.0542], ["O", 0.7612, 0.7161, 0.3712], ["O", 0.8609, 0.9576, 0.2943], ["O", 0.1047, 0.5379, 0.989]]}, "run_times": ["r²SCAN and HSE06 on the channel's crystal in our DFT code (4 atoms): 11 s on 16 vCPUs (Intel Xeon).", "melt, quench and vibrations of the glass with PET-MAD, 6 runs (105 atoms): 949 to 1,960 s each on 4 vCPUs (AMD EPYC, Intel Xeon).", "r²SCAN relaxation of the glass in our DFT code, 6 runs (105 atoms): 133 to 322 s each on 16 vCPUs (AMD EPYC).", "levels of the glass in our DFT code, once with HSE06 and twice with dielectric-dependent PBE0, 6 runs (105 atoms): 443 to 688 s each on 16 vCPUs (AMD EPYC, Intel Xeon).", "melt and quench of the insulator on the channel with PET-MAD, 10 runs (292 atoms): 711 to 6,301 s each on 16 vCPUs (AMD EPYC, Intel Xeon).", "r²SCAN relaxation of the stack in our DFT code, 10 runs (382 atoms): 344 to 1,364 s each on 16 vCPUs (AMD EPYC, Intel Xeon)."]}